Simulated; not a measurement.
{"material": "amorphous Si₅₁Ca₃₁P₁₈ oxide", "nominal_atomic_percent": {"Ca": 11.15, "O": 64.03, "P": 6.47, "Si": 18.35}, "how_its_cells_were_made": "The learned potential PET-MAD-S 1.6 cooled 6 melts of about 99 atoms (starting temperature 3600 to 4200 K) at 78 to 93 K/ps, with its pressure corrected to DFT's, to 45% of their starting temperature, and then to 300 K in a few ps. VASP, in r²SCAN+rVV10 without spin, then relaxed each glass's atoms and volume at 0 K. Springs kept the hot anions from pairing. So fast a quench leaves more disorder than a real glass has, and the composition may really crystallise or unmix.", "cell": "Number 2 of 6. One cell's values scatter about the glass's.", "atoms_in_the_cell": {"Ca": 11, "O": 62, "P": 6, "Si": 18}, "structure": {"method": "A learned potential's quench, last relaxed in r²SCAN+rVV10 by our DFT code.", "cubic_cell_side_angstrom": 11.043, "positions_angstrom": {"Ca": [[6.19, 0.78, 5.31], [8.67, 4.26, 1.08], [0.68, 2.64, 3.84], [10.63, 1.25, 7.05], [9.9, 5.26, 4.01], [10.39, 6.52, 9.29], [2.22, 10.13, 5.5], [9.11, 0.2, 0.15], [3.97, 1.88, 8.82], [10.18, 10.26, 3.55], [7.9, 7.81, 3.75]], "O": [[5.68, 6.65, 8.56], [8.55, 2.8, 8.19], [7.73, 5.52, 4.21], [1.58, 1.42, 5.61], [2.54, 6.07, 0.56], [6.54, 3.39, 9.71], [8.95, 0.78, 2.39], [6.02, 5.94, 6.09], [4.73, 9.96, 0.2], [4.02, 9.69, 2.7], [11.03, 7.82, 0.87], [5.69, 7.71, 2.92], [0.59, 8.79, 9.59], [10.65, 4.57, 10.7], [7.13, 3.66, 6.13], [4.7, 4.73, 10.71], [5.41, 4.1, 4.26], [7.46, 7.89, 6.94], [0.26, 5.73, 7.46], [2.73, 0.4, 1.12], [5.91, 9.78, 8.92], [9.19, 6.39, 1.89], [1.65, 7.48, 5.48], [9.73, 8.7, 7.81], [3.46, 4.89, 2.66], [7.82, 10.52, 7.26], [10.18, 11.02, 9.07], [7.44, 2.04, 3.96], [7.41, 0.78, 9.55], [2.2, 3.8, 10.4], [2.35, 8.91, 0.72], [0.51, 3.22, 7.51], [6.47, 3.81, 1.16], [7.95, 5.47, 7.91], [3.02, 3.0, 4.37], [9.79, 1.39, 4.69], [9.52, 3.18, 2.99], [3.45, 5.56, 5.19], [3.44, 10.86, 9.06], [5.78, 1.07, 7.55], [3.44, 2.75, 6.82], [8.84, 9.38, 5.23], [3.91, 0.79, 5.23], [3.86, 8.27, 9.51], [5.91, 9.74, 4.37], [8.89, 7.5, 10.69], [8.96, 8.9, 1.81], [0.71, 4.49, 5.27], [3.7, 7.48, 7.04], [0.75, 0.79, 2.78], [9.62, 4.25, 6.29], [0.72, 10.23, 7.16], [1.1, 4.24, 1.79], [1.11, 9.23, 3.72], [0.65, 2.04, 0.42], [10.3, 7.38, 4.21], [8.78, 2.42, 10.86], [4.75, 2.25, 11.0], [0.29, 10.49, 0.59], [3.91, 8.25, 4.64], [3.15, 5.84, 9.01], [1.46, 6.6, 3.0]], "P": [[3.02, 1.97, 5.62], [9.42, 7.65, 1.05], [8.86, 1.85, 3.51], [0.17, 4.44, 6.7], [4.98, 8.83, 3.61], [5.6, 3.47, 0.0]], "Si": [[6.78, 6.52, 7.4], [10.89, 9.75, 8.41], [1.15, 0.72, 1.27], [0.8, 7.7, 4.07], [3.2, 7.09, 5.57], [3.85, 4.41, 4.14], [0.86, 9.01, 0.15], [7.84, 2.37, 9.61], [0.79, 3.65, 0.22], [8.53, 9.11, 6.76], [3.48, 10.01, 1.2], [6.68, 0.01, 8.3], [4.44, 9.79, 9.63], [8.28, 4.04, 7.18], [6.61, 4.8, 5.06], [2.11, 5.53, 2.03], [3.15, 5.11, 10.44], [4.11, 7.06, 8.53]]}}, "density": {"method": "The volume that VASP's r²SCAN+rVV10 gave after the learned potential's quench.", "known_error": "It was 4% from the measured density (root mean square) in 45 oxide glasses and dense films.", "g_per_cm3": 2.62}, "thermal_conductivity": {"method": "Calculated by the harmonic theory of Allen and Feldman, in r²SCAN+rVV10 without spin, by our plane-wave PAW DFT code. That relaxed the cell's atoms again at its volume, to 0.003 eV/Å, and found its force constants by perturbation theory, at 500 eV and Γ. They were interpolated to 4×4×4 wavevectors, with the long-ranged forces of the Born charges. A mode's diffusivity sums its couplings to the others by the heat flux, and we gave that sum's delta function a Gaussian's standard deviation of 1.4 meV, which is four spacings of the lower half of the modes. The modes have Bose–Einstein statistics, and the structure is frozen at every temperature. Anharmonicity, the long free paths of sound waves, any electrons' heat and a film's interfaces are left out.", "known_error": "It usually reads low, and it failed its check on films. For about 55 bulk oxide glasses at room temperature, it gave a median 0.8 of the measured value, and 0.65 to 1.1 for eight in ten. About a quarter of those were measured as diffusivities, which we multiplied by our own heat capacities. For 19 oxide and nitride films the median was 0.8 too, but that range was 0.5 to 1.6, and it predicted the changes between one laboratory's films no better than assuming none. In–Zn and In–Ga–Zn oxides read 0.45 to 0.75, and no oxide of Hf or Zr could be checked. Other temperatures are nearly unchecked, and the cold values can be much lower still, as Si₃N₄'s was at 100 K.", "at_300_k_w_per_m_k": 0.759, "along_x_y_and_z_at_300_k_w_per_m_k": [0.668, 0.832, 0.775], "by_temperature_w_per_m_k": {"100 K": 0.423, "150 K": 0.563, "200 K": 0.652, "250 K": 0.714, "300 K": 0.759, "400 K": 0.82, "500 K": 0.86, "600 K": 0.885}}, "dielectric_response": {"method": "Perturbation theory in r²SCAN+rVV10 by our DFT code, on a shifted 2×2×2 mesh, with the ions' part from the harmonic modes at Γ. One soft mode can dominate that part in a cell.", "known_error": "These weren't themselves checked against measurements. In 356 oxide cells both constants were a median 2% above those of a method in VASP, whose static constant erred by about 25% against measured oxides. That one was 1.6 to 1.8 times too high for five of nine films with much La or Zr, and only 0.4 to 0.6 of the four highest measured constants, those of Nb₂O₅, SrTa₂O₆, LaLuO₃ and a bismuth borate.", "electronic_dielectric_constant": 2.45, "static_dielectric_constant": 6.81, "mean_born_charges_e": {"Ca": 2.36, "O": -1.66, "P": 3.3, "Si": 3.18}}, "run_times": ["r²SCAN+rVV10 relaxation, perturbation theory with a field and Allen–Feldman sums in our DFT code (97 atoms): 457 s on 16 vCPUs (AMD EPYC)."]}